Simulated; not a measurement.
{"formula": "Pt6Cu5P", "space_group": "C2/m", "property": "Bader charges", "method": {"name": "r²SCAN, with Bader's analysis of the density", "program": "our DFT code", "known_error": "In our tests on over 100 crystals, our DFT code's and VASP's mean charges of an element differed by 0.01 e in the median, and by about 0.3 e at most, in perchlorates, where our DFT code's match a calculation with all the electrons."}, "notes": ["Sites are numbered by element in the order of the structure's list, and are given only where an element's atoms differ by 0.05 e or more.", "A Bader charge is not an oxidation state: in a salt it's usually smaller, and in an alloy it also counts how the atoms share the space.", "Our own script averages the atoms' charges, and gives any maximum of the density on a bond between two like atoms of a non-metal or metalloid to those atoms.", "Electrons between the atoms, as in an electride, count as an atom's unless the density has a maximum there.", "The values leave out spin–orbit coupling."], "values": {"mean_charges_e": {"Pt": -0.37, "Cu": 0.39, "P": 0.3}, "charges_of_unlike_sites_e": {"Pt1": -0.32, "Pt2": -0.4}, "mean_basin_volumes_Å3": {"Pt": 16.6, "Cu": 10.0, "P": 11.3}}, "structure": {"cell": {"a": 13.078, "b": 5.704, "c": 4.386, "beta": 100.07}, "sites": [["Pt", "4g", 0, 0.2595, 0], ["Pt", "8j", 0.1573, 0.2581, 0.6254], ["Cu", "2c", 0, 0, 0.5], ["Cu", "4i", 0.1685, 0, 0.1396], ["Cu", "4i", 0.3178, 0, 0.8597], ["P", "2d", 0, 0.5, 0.5]], "relaxed_in": "r²SCAN", "starting_structure": "a calculated one from the Alexandria database"}, "ground_state": {"method": "r²SCAN", "program": "our DFT code", "energy_above_hull_meV_per_atom": 43, "magnetic_order": "none"}, "run_times": {"this_property": ["Our DFT code, r²SCAN single point with Bader charges (12 atoms, 540 k-points): 20 s on 16 vCPUs (AMD EPYC)."]}}